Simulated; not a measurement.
{"formula": "Pt3AgB", "space_group": "Imm2", "property": "orbital make-up of the electronic states", "method": {"name": "r²SCAN, with Löwdin's projections of the states", "program": "our DFT code", "known_error": "In our tests on 61 crystals, our DFT code and VASP agreed within 0.05 eV on a centre and 1 point on a share nine times in ten, but another choice of orbitals often changes a share by 10 to 60% of itself, and typically moves a centre by 0.1 eV, or by 0.3 for an early metal's d and 0.7 for a metal's p."}, "notes": ["Our DFT code projects the states on free atoms' orbitals, made orthogonal by Löwdin's method, and our own script averages over energy, so counts and shares are approximate.", "A shell's centre is the mean energy of the middle 80% of its filled states, over all its element's atoms, and its marks are the means around their 10% and 90% points. Its count includes its share of the bonds, so a formally empty shell has one too.", "Energies are from the Fermi level, and states are counted down to −12 eV, or −17 for B 2p. A shell may have gaps between its marks, so its centre is a mean and needn't be a level. Weight in a distant band can pull a mark far out, and the centre too.", "Densities of states are of both spins, and are converged to about 5%, except beside narrow peaks and in dips. Those at the Fermi level are averaged over about 0.1 eV, so beside a steep edge they take in its tail.", "The rest of the states lies in shells that aren't named, such as most elements' outer s, or in no orbital, as between the atoms. Most metals' empty p shells aren't projected on, so their neighbours' counts and shares take in part of that weight.", "These states are calculated without spin–orbit coupling, which would split Pt 5d."], "caution": "The crystal's structure or ground state is in some doubt; see the notes after the results.", "structure": {"cell": {"a": 2.775, "b": 5.541, "c": 9.299}, "sites": [["Pt", "2a", 0, 0, 0], ["Pt", "4d", 0, 0.2555, 0.2709], ["Ag", "2a", 0, 0, 0.5342], ["B", "2b", 0, 0.5, 0.6797]], "relaxed_in": "r²SCAN", "starting_structure": "a calculated one from the Alexandria database"}, "values": {"filled_shells": {"Pt 5d": {"electrons_per_atom": 8.9, "centre_eV": -3.51, "lower_mark_eV": -6.4, "upper_mark_eV": -1.2}, "Ag 4d": {"electrons_per_atom": 9.9, "centre_eV": -4.07, "lower_mark_eV": -5.5, "upper_mark_eV": -2.1}, "B 2p": {"electrons_per_atom": 2.5, "centre_eV": -5.48, "lower_mark_eV": -8.0, "upper_mark_eV": -1.5}}, "states_at_the_fermi_level_per_eV_per_atom": 0.3, "mean_states_per_eV_per_atom_in_ranges_from_the_fermi_level": {"−1.5 to 0 eV": 0.7, "−0.3 to 0 eV": 0.34, "0 to 0.3 eV": 0.31, "0 to 1.5 eV": 0.24}, "shares_at_the_fermi_level_percent": {"Pt 5d": 62, "B 2p": 12, "Ag 4d": 3, "the rest": 23}, "states_at_the_fermi_level_per_eV_per_atom_of_its_element": {"Pt 5d": 0.31, "Ag 4d": 0.046, "B 2p": 0.17}}, "ground_state": {"method": "r²SCAN", "program": "our DFT code", "energy_above_hull_meV_per_atom": 10, "magnetic_order": "none"}, "notes_on_the_results": {"notes": ["Within 1.5 eV of the Fermi level the density of states, per eV and atom and averaged over about 0.1 eV, is highest (1.27) at −1.05 eV. Within 1.5 eV of the Fermi level it is lowest (0.18) at +1.10 eV.", "The remaining notes are on the crystal's structure and ground state.", "The crystal lies 10 meV per atom above another structure of this formula, one from OQMD in space group C2/m."]}, "run_times": {"this_property": ["Our DFT code, r²SCAN single point with density of states (5 atoms, 13×13×13 k-mesh, 25×25×25 k-mesh for the density of states): 67 s on 16 vCPUs (Intel Xeon)."]}}